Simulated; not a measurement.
{"formula": "Tm3Ru2Ge3", "space_group": "Cmcm", "property": "optical response and colour of a metal", "method": {"name": "r²SCAN", "program": "our DFT code", "known_error": "In our tests on 21 metals, its reflectance near 633 nm missed the measured one by 4 percentage points in the median, but by 19 to 28 in copper, TiN and AuAl₂, and in an earlier test by 38 in VN."}, "notes": ["The spectrum is that of independent particles, without local fields or spin–orbit coupling. The free electrons' damping isn't calculated, but taken as 0.1 eV. The transitions between bands are smeared by 0.1 eV, and their lifetimes, which would smooth peaks and dips, are left out.", "A reflectance is a flat surface's at normal incidence, and the colour is that of its mirror reflection in daylight. They and ε are means over polarisations. The film is free-standing and has that mean ε, and the sunlight is AM1.5G. The sphere is far smaller than the wavelength, and a value for a range is a mean over photon energy.", "The 4f electrons of Tm are held in the core, so every transition from or to them is missing.", "The lowest plasmon is taken as the first energy at which ε₁ rises through zero with an ε₂ under 2, or under 5 if that zero is sharp. The strongest peak of energy loss can lie far higher. Over 8 eV ε₁ often grazes zero, so the plasmon can be many eV wide, and another zero could have counted. Its energy hasn't been tested against measurement.", "The remaining notes are on the crystal's structure and ground state.", "Tm is calculated as trivalent, with its 4f electrons held in the core, so their moment and levels are left out. Its PAW file is pslibrary's, regenerated with an added f projector that was set by agreement with VASP."], "values": {"unscreened_plasma_energy_of_free_electrons_eV": 2.27, "least_unscreened_plasma_energy_over_polarisations_eV": 1.81, "polarisation_of_plasmon_and_onset": "along a", "lowest_plasmon_eV": 17.27, "interband_onset_eV": null, "reflectance_percent": {"450 nm": 43, "550 nm": 43, "633 nm": 45, "650 nm": 46}, "permittivity_at_633_nm": {"ε1": 3.3, "ε2": 15}, "interband_ε2": {"0.5 eV": 18, "0.75 eV": 22, "1 eV": 32, "1.25 eV": 27, "1.5 eV": 23, "2 eV": 14, "3 eV": 13, "5 eV": 8.1}, "colour_CIELAB": {"L*": 72, "a*": 1, "b*": 1, "C*": 1}, "sunlight_absorbed_by_an_opaque_piece_percent": 51, "daylight_through_a_10_nm_film_percent": 31, "width_of_hyperbolic_range_eV": 0.0, "absorption_of_a_small_sphere_in_water_um2_per_um3": {"400 to 700 nm": 14, "700 to 1350 nm": 5.2}, "mean_interband_ε2_from_800_to_2500_nm": 25}, "structure": {"cell": {"a": 4.213, "b": 10.652, "c": 13.734}, "sites": [["Tm", "4c", 0, 0.148, 0.25], ["Tm", "8f", 0, 0.4214, 0.1125], ["Ru", "8f", 0, 0.2871, 0.5827], ["Ge", "4c", 0, 0.8384, 0.25], ["Ge", "8f", 0, 0.1152, 0.0407]], "relaxed_in": "r²SCAN", "starting_structure": "a calculated one from the Materials Project"}, "ground_state": {"method": "r²SCAN", "program": "our DFT code", "energy_above_hull_meV_per_atom": 0, "magnetic_order_without_4f_moments": "none"}, "notes_on_the_results": {"notes": ["The free electrons' plasma energy is 2.27 eV (2.9 along a, 1.9 along b and 1.8 along c). The plasmon is given for light polarised along a, where the crystal conducts best. That polarisation's ε₁ first rises through zero at 0.45 eV, but with an ε₂ of 29 that is too damped to count as a plasmon. The lowest zero that is sharp, or has little loss, is the plasmon at 17.27 eV.", "Up to 8 eV, the mean ε₂ of the transitions between bands has a local peak of 34 at 1.0 eV. For light polarised along a, the ε₂ of the transitions between bands is already over 1 at 0.3 eV, the lowest energy that is looked at, so no onset is given. A clear window, in which it stays under 1 just above the plasmon, is looked for only where the plasmon lies under 5 eV.", "At 633 nm, by axis, ε is 3.2 + 18i along a, 5.1 + 11i along b and 1.6 + 16i along c. Depending on the polarisation, it reflects 49% along a, 38% along b and 48% along c, a contrast of 11 points.", "The absorption of a small sphere of it in water has no strong, clear peak between 0.5 and 5 eV, but rises to 46 μm² per μm³ by 5 eV. The sphere's plasmon needs ε₁ near −3.5 and a small ε₂.", "From 5.63 eV to 6.27 eV, ε₁ is negative for one polarisation and positive for another, and that is the widest of several such stretches. But to count as hyperbolic it has to be larger in size than ε₂ in both, and no such range is 0.05 eV wide. Within that stretch it comes nearest at 6.14 eV, where ε is −0.45 + 9.8i along a, −0.03 + 7.1i along b and 0.30 + 7.5i along c."]}, "run_times": {"this_property": ["Our DFT code, r²SCAN single point with independent-particle optics (16 atoms, 192 k-points, 139 empty bands): 73 min on 4 vCPUs (AMD EPYC)."]}}